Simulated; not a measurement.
{"formula": "VW2Ru9", "space_group": "P4/mmm", "property": "electric field gradients and quadrupole couplings", "method": {"name": "r²SCAN", "program": "dft", "known_error": "In our tests on 74 crystals, 83 quadrupole couplings of various elements lay typically 10% from the measured ones, and within 25% four times in five, though small ones can be far off."}, "notes": ["The gradients are for atoms at rest. Vzz is the tensor's principal value of largest size. A coupling is the size of eQVzz/h, for the isotope's tabulated quadrupole moment Q (Stone, IAEA, INDC(NDS)-0833, 2021). A site's number counts its element's sites in the structure's order.", "Spin–orbit coupling is left out, which can move the gradients at and beside W. In our tests it moved some heavy elements' by next to nothing, and Bi's in Bi₂Se₃ by over half.", "We haven't compared a gradient at W with measurement, so the known error doesn't cover it."], "caution": "Some of these results are doubtful; see the notes after them.", "values": {"sites": {"V": {"Vzz_1e21_V_per_m2": 0.28, "asymmetry": 0.0, "Vzz_axis": "along c", "isotope": "51V", "quadrupole_coupling_size_MHz": 0.348, "highest_NQR_line_MHz": 0.075}, "W": {"Vzz_1e21_V_per_m2": -0.88, "asymmetry": 0.0}, "Ru1": {"Vzz_1e21_V_per_m2": 2.02, "asymmetry": 0.0, "isotope": "101Ru", "quadrupole_coupling_size_MHz": 22.5, "highest_NQR_line_MHz": 6.75}, "Ru2": {"Vzz_1e21_V_per_m2": 0.8, "asymmetry": 0.8, "isotope": "101Ru", "quadrupole_coupling_size_MHz": 8.91, "highest_NQR_line_MHz": 2.43}, "Ru3": {"Vzz_1e21_V_per_m2": -0.34, "asymmetry": 0.0, "isotope": "101Ru", "quadrupole_coupling_size_MHz": 3.79, "highest_NQR_line_MHz": 1.14}, "Ru4": {"Vzz_1e21_V_per_m2": null}}}, "structure": {"cell": {"a": 3.817, "c": 11.426}, "sites": [["V", "1a", 0, 0, 0], ["W", "2g", 0, 0, 0.3306], ["Ru", "1c", 0.5, 0.5, 0], ["Ru", "2e", 0, 0.5, 0.5], ["Ru", "2h", 0.5, 0.5, 0.332], ["Ru", "4i", 0, 0.5, 0.1635]], "relaxed_in": "r²SCAN", "starting_structure": "a calculated one from the Alexandria database"}, "ground_state": {"method": "r²SCAN", "program": "dft", "energy_above_hull_meV_per_atom": 66, "magnetic_order": "none"}, "notes_on_the_results": {"notes": ["In 10²¹ V/m², Vzz comes out as −0.17 (asymmetry 0.26) at Ru4. That isn't given as a value, since it changes much with the k-points.", "At V, a coarser mesh of k-points changes the gradient by 6%.", "By Löwdin's projections, V's d orbitals hold 3.81 electrons, and dxy + dx²−y² − (dxz + dyz)/2 − dz² is −0.01, with z along the axis of Vzz. These counts move charge from anions to cations, so they compare only between sites with like neighbours, and to about 0.03 electron. A positive imbalance makes Vzz more positive, but uneven p orbitals, which aren't counted, often outweigh it.", "At W, Ru1, Ru2 and Ru3, a coarser mesh of k-points may change the gradient by up to a quarter, or by 0.04 × 10²¹ V/m² where it is small.", "Where the asymmetry is near 1, Vzz's sign and axis say little."]}, "run_times": {"this_property": ["r²SCAN single point with electric field gradients (12 atoms, 1,152 k-points): 23 s on 16 vCPUs (Intel Xeon).", "r²SCAN single point with electric field gradients (12 atoms, 486 k-points): 50 s on 4 vCPUs (Intel Xeon).", "r²SCAN single point (12 atoms, 486 k-points): 70 s on 4 vCPUs (Intel Xeon).", "Together these used 14 vCPU-minutes."]}}